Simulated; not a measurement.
{"molecule": "Hf(OEt)2", "what": "How diethoxohafnium ionises, takes up an electron and breaks into ions, in the gas", "formula": "C4H10HfO2", "ligands": {"OEt": "ethoxo"}, "about": "Each species is calculated as one molecule in vacuum, in its lowest form found. Molecules are chosen to fill series, and some have never been made.", "series": ["The ions of M(OEt)2, in the gas", "The ions of Hf(OEt)X, in the gas", "The ions of HfX2, in the gas", "The ions of HfCl₂₋ₙ(OEt)ₙ, in the gas", "The ions of Hf(NMe2)₂₋ₙ(OEt)ₙ, in the gas", "The ions of Hf(OEt)ₙ, in the gas", "Ions by the loss of OEt from M(OEt)2, in the gas", "Ions by the loss of OEt from Hf(OEt)X, in the gas", "Ions by the loss of X from Hf(OEt)X, in the gas", "Ions by the loss of X from HfX2, in the gas", "Ions by the loss of OEt from Hf(OEt)ₙ, in the gas"], "method": {"program": "PySCF 2.15.1, with density fitting. Our own code converges most of its orbitals, by direct minimisation, moves the atoms, and does some of its sums in a faster order.", "structures": "Relaxed in ωB97X-D3(BJ) and def2-TZVP (def2-SVP on C and H past 12 atoms), with core potentials beyond Kr, and with diffuse s and p functions for an anion. Differences of its forces gave the harmonic vibrations. Hirshfeld's charges and spins rest on spherical, spin-restricted Hartree–Fock atoms in their ground configurations, with fractional fillings.", "search": "A neutral's shapes, conformers and spins were searched with the learned potential OrbMol-v2, and then with DFT. Each ion was relaxed in its likely spins, first in def2-SVP, from the neutral's structure, from forms that the potential proposed and, with up to 8 atoms, from stretched and bent ones. It's the lowest form that any start reached, even if its bonds changed. Other isomers weren't searched for, and may lie lower.", "energies": "Differences of single points on those structures, with all electrons and scalar relativity (X2C), in x2c-TZVPPall with diffuse s, p and d functions (on H, x2c-TZVPall with a diffuse s). Each electronic state is the lowest found in ωB97X-D3(BJ), and the other methods start from it. Open shells are unrestricted, and so is a singlet where that was found to lower it. The main method is ωB97M-V, whose VV10 term is added after convergence, and B2GP-PLYP is a double hybrid. Each species has the spin that is lowest in ωB97M-V, unless all three other functionals put another lower. PBE0, and r²SCAN more so, tend to spread a hole or an extra electron too widely, which makes such ions too stable. An anion counts only if it holds its electron, in ωB97M-V and at its own structure, since the energy of one that doesn't depends on the basis.", "CCSD(T)": "On BHandHLYP's determinant of the same state, in x2c-QZVPPall with diffuse s to f functions (on H, x2c-TZVPPall with diffuse s and p). The empty orbitals are cut to the natural ones with fillings over about 10⁻⁴, and MP2 adds the rest. The valence is correlated, with the outer core of groups 1 to 12 and the filled d shell of groups 13 and 14. It isn't extrapolated to a complete basis.", "shared_terms": "Every method's value includes the same spin–orbit shift, from two-component X2C with Boettger's screening, in a split-valence basis, with 30% exact and 70% non-collinear Slater exchange, whose spin part is scaled where a transition metal's spin would otherwise change. In tests that scaling itself lowered a state by up to 0.14 eV (2% of an ionisation energy), and which states had it isn't recorded. The shift can also miss much of a degenerate level's lowering, which matters most in small radicals of heavy metals. Adiabatic values and thresholds are for 0 K, with the same unscaled zero-point energies. Vertical ones have none. An affinity is positive where the anion lies below the neutral.", "neutrals_whose_search_was_refined_in_PBE0-D3(BJ)_in_dft": ["OEt"]}, "checks_against_measurements": ["On 24 measured vertical ionisation energies of transition metals' compounds (d⁰ and d¹⁰ halides and oxides, metallocenes and two carbonyls), ωB97M-V is off by a mean of 0.22 eV (2.3%), which passes the limit of 5% that was set beforehand, as do its trends. It had no case like this one, so this counts as unchecked.", "On 23 measured adiabatic ionisation energies of transition metals' compounds (small oxides, carbonyls, Cp compounds and three monofluorides), ωB97M-V is off by a mean of 0.22 eV (2.9%), which passes the limit of 5% that was set beforehand, as do its trends. It had no case like this one, so this counts as unchecked.", "On 36 measured adiabatic electron affinities of transition metals' compounds (mostly oxides and carbonyls, with only two halides), ωB97M-V is off by a mean of 0.20 eV (9.8%), which passes the limit of 12% that was set beforehand, as do its trends. It had no case like this one, so this counts as unchecked.", "On 14 measured vertical detachment energies (two thirds of them of metal halides' closed-shell anions), ωB97M-V is off by a mean of 0.13 eV (2.7%), but that is too few to judge. It gave no value for 1 more. Its mean signed error is -2.0%, and its largest is 0.22 eV. Its differences between related molecules are 17% off, and 5 of the 5 that are clearly not zero have the right sign. The other methods' mean errors are PBE0-D3(BJ) 11.1% on 14, r²SCAN-D4 15.0% on 14, B2GP-PLYP-D3(BJ) 5.4% on 14, CCSD(T) 1.2% on 14.", "On 16 measured thresholds of dissociative ionisation (of halomethanes, three hydrides and three carbonyls), ωB97M-V is off by a mean of 0.25 eV (2.1%), which passes the limit of 3% that was set beforehand, as do its trends. It had no case like this one, so this counts as unchecked.", "Vertical affinities and the other thresholds have no check of their own."], "check_of_the_search": "120 of these molecules, of up to 25 atoms, were drawn at random and calculated again from other starts, with twice the search. Of 63 main-group ones, 59 kept their ionisation energies and adiabatic affinity within 0.05 eV (about 0.5% of an ionisation energy), and in 1 a value changed by over 0.2 eV or only one search found the ion. Of 57 with a transition metal, 54 kept their ionisation energies and adiabatic affinity within 0.05 eV (about 0.5% of an ionisation energy), and in none a value changed by over 0.2 eV or only one search found the ion.", "check_in_a_second_code": "Psi4 1.11 repeated ωB97M-V's single points for 56 small molecules drawn at random, from its own first guess and with no search for the electronic state. Of 99 adiabatic ionisation energies and affinities, 88 agree within 0.02 eV (about 0.2% of an ionisation energy, or 1% of an affinity), and 9 differ by over 0.1 eV. In 8 of those Psi4's total energies are the higher, as they would be if it stopped in a higher state. The median difference is 0.3 meV. ", "doubts": ["Some of these results are doubtful; see the notes after them."], "ionisation": {"vertical_ionisation_energy": {"eV": {"ωB97M-V": 6.55, "PBE0-D3(BJ)": 6.28, "r²SCAN-D4": 6.09, "B2GP-PLYP-D3(BJ)": 6.37, "CCSD(T)": 6.56}, "agreement": "They agree on its sign, and span 0.47 eV (7% of ωB97M-V's).", "of_which_eV": {"spin–orbit": 0.0}}, "adiabatic_ionisation_energy": {"eV": {"ωB97M-V": 6.21, "PBE0-D3(BJ)": 5.91, "r²SCAN-D4": 5.68, "B2GP-PLYP-D3(BJ)": 6.04, "CCSD(T)": 6.25}, "agreement": "They agree on its sign, and span 0.57 eV (9% of ωB97M-V's).", "of_which_eV": {"zero-point": 0.03, "spin–orbit": -0.03}}, "the_ion's_relaxation_from_the_neutral's_structure_in_ωB97M-V_eV": -0.34, "the_orbital_that_is_emptied_in_ωB97M-V": {"percent_on": {"Hf 6s": 69, "Hf 5d": 24, "beyond the free atoms' filled and partly filled shells": 4}, "rms_radius_Å": 1.9, "without_that_electron_it_is_a": "doublet"}}, "attachment": {"adiabatic_electron_affinity": {"eV": {"ωB97M-V": 0.1, "PBE0-D3(BJ)": 0.22, "r²SCAN-D4": 0.43, "B2GP-PLYP-D3(BJ)": 0.09, "CCSD(T)": 0.11}, "agreement": "They agree on its sign, and span 0.34 eV (340% of ωB97M-V's).", "of_which_eV": {"zero-point": 0.06, "spin–orbit": 0.07}}, "anion's_vertical_detachment_energy": {"eV": {"ωB97M-V": 0.31, "PBE0-D3(BJ)": 0.51, "r²SCAN-D4": 0.78, "B2GP-PLYP-D3(BJ)": 0.32, "CCSD(T)": 0.33}, "agreement": "They agree on its sign, and span 0.47 eV (152% of ωB97M-V's).", "of_which_eV": {"spin–orbit": 0.11}}, "the_extra_electron's_orbital_in_the_relaxed_anion_in_ωB97M-V": {"percent_on": {"Hf 5d": 96}, "rms_radius_Å": 1.6, "without_that_electron_it_is_a": "singlet"}, "notes": ["At the neutral's structure, Hf(OEt)2⁻ isn't bound in these calculations, so no vertical affinity is given."]}, "breaking": {"a_threshold_is": "The least energy that an electron has to bring, for two parts at rest in their lowest forms. An ion can appear later than that, since no barrier or rate of breaking is calculated, and attachment happens only at the molecule's resonances, which aren't calculated either. A negative threshold means that the step gives out energy. To break a bond into neutrals or an ion pair, an electron usually has to excite the molecule first, which can take several eV more than the energy given. Only the breaks that are listed were calculated, and another, such as one within a ligand or the loss of H2 or HX, may need less.", "breaks": [{"parts": [{"species": "Hf(OEt)", "name": "ethoxohafnium", "spins": {"Hf(OEt)": "doublet", "Hf(OEt)⁺": "singlet"}, "in_ωB97M-V_eV": {"adiabatic ionisation energy": 6.02}, "notes": ["The lowest form found of Hf(OEt)⁻ doesn't hold its electron in ωB97M-V."]}, {"species": "OEt", "name": "ethoxyl radical", "spins": {"OEt": "doublet", "OEt⁺": "singlet", "OEt⁻": "singlet"}, "in_ωB97M-V_eV": {"adiabatic ionisation energy, to OEt⁺ (rearranged)": 6.28, "adiabatic electron affinity": 1.55}, "notes": ["OEt⁺ has 1 stretched or broken C–H bond (1.89 Å) and 1 new O–H contact at a bonding distance (0.98 Å).", "In the search's def2-SVP, the lowest form with the neutral's bonds is a triplet 3.9 eV higher, which may not be a minimum."]}], "thresholds": [{"bond dissociation energy at 0 K": "Hf(OEt)2 → Hf(OEt) + OEt", "eV": {"ωB97M-V": 5.1, "PBE0-D3(BJ)": 4.96, "r²SCAN-D4": 4.84, "B2GP-PLYP-D3(BJ)": 5.29, "CCSD(T)": 5.28}, "agreement": "They agree on its sign, and span 0.45 eV (9% of ωB97M-V's).", "of_which_eV": {"zero-point": -0.16, "spin–orbit": -0.13}}, {"dissociative ionisation": "e⁻ + Hf(OEt)2 → Hf(OEt)⁺ + OEt + 2 e⁻", "eV": {"ωB97M-V": 11.12, "PBE0-D3(BJ)": 11.0, "r²SCAN-D4": 10.85, "B2GP-PLYP-D3(BJ)": 11.22, "CCSD(T)": 11.33}, "agreement": "They agree on its sign, and span 0.48 eV (4% of ωB97M-V's).", "of_which_eV": {"zero-point": -0.15, "spin–orbit": -0.04}, "dissociation_energy_of_Hf(OEt)2⁺_into_these_in_ωB97M-V_eV": 4.91}, {"dissociative ionisation": "e⁻ + Hf(OEt)2 → Hf(OEt) + OEt⁺ (rearranged) + 2 e⁻", "eV": {"ωB97M-V": 11.38, "PBE0-D3(BJ)": 11.37, "r²SCAN-D4": 11.28, "B2GP-PLYP-D3(BJ)": 11.58, "CCSD(T)": 11.6}, "agreement": "They agree on its sign, and span 0.32 eV (3% of ωB97M-V's).", "of_which_eV": {"zero-point": -0.04, "spin–orbit": -0.13}, "dissociation_energy_of_Hf(OEt)2⁺_into_these_in_ωB97M-V_eV": 5.17}, {"dissociative attachment": "e⁻ + Hf(OEt)2 → Hf(OEt) + OEt⁻", "eV": {"ωB97M-V": 3.56, "PBE0-D3(BJ)": 3.51, "r²SCAN-D4": 3.35, "B2GP-PLYP-D3(BJ)": 3.69, "CCSD(T)": 3.63}, "agreement": "They agree on its sign, and span 0.34 eV (10% of ωB97M-V's).", "of_which_eV": {"zero-point": -0.16, "spin–orbit": -0.13}, "dissociation_energy_of_Hf(OEt)2⁻_into_these_in_ωB97M-V_eV": 3.65}, {"ion pair": "e⁻ + Hf(OEt)2 → Hf(OEt)⁺ + OEt⁻ + e⁻", "eV": {"ωB97M-V": 9.57, "PBE0-D3(BJ)": 9.54, "r²SCAN-D4": 9.36, "B2GP-PLYP-D3(BJ)": 9.61, "CCSD(T)": 9.68}, "agreement": "They agree on its sign, and span 0.32 eV (3% of ωB97M-V's).", "of_which_eV": {"zero-point": -0.14, "spin–orbit": -0.04}}]}], "notes": ["In ωB97M-V the lowest dissociative ionisation here is e⁻ + Hf(OEt)2 → Hf(OEt)⁺ + OEt + 2 e⁻, at 11.12 eV. It's the lowest in the other methods too."]}, "structures": [{"species": "Hf(OEt)2", "spin": "singlet", "spins_relaxed": ["singlet", "triplet"], "starts_relaxed": {"by the learned potential": 70, "by DFT": 6}, "in_ωB97X-D3(BJ)": {"parts": [{"part": "Hf", "count": 1, "Hirshfeld_charge_e": 0.38}, {"part": "OEt", "count": 2, "distances_Å": {"Hf–O": 1.902}, "Hirshfeld_charge_e": -0.19}], "angles_degrees": {"O–Hf–O": [138]}, "zero_point_energy_eV": 3.831, "atoms_Å": "Hf 0.000 0.000 0.000; C -2.141 -1.843 -2.562; C -2.586 -0.547 -1.899; O -1.631 -0.088 -0.974; H -1.996 -2.633 -1.808; H -2.896 -2.189 -3.285; H -1.189 -1.697 -3.097; H -2.747 0.238 -2.658; H -3.545 -0.694 -1.372; C 2.260 -2.733 -1.442; C 2.636 -1.902 -0.225; O 1.647 -0.948 0.074; H 1.315 -3.272 -1.267; H 3.045 -3.474 -1.665; H 2.132 -2.088 -2.326; H 2.777 -2.551 0.657; H 3.590 -1.375 -0.398"}}, {"species": "Hf(OEt)2⁺", "spin": "doublet", "⟨S²⟩_in_ωB97M-V": 0.75, "starts_relaxed": {"by the learned potential": 30, "by DFT": 3}, "in_ωB97X-D3(BJ)": {"parts": [{"part": "Hf", "count": 1, "Hirshfeld_charge_e": 1.04, "Hirshfeld_spin": 0.97}, {"part": "OEt", "count": 2, "distances_Å": {"Hf–O": 1.844}, "Hirshfeld_charge_e": -0.02, "Hirshfeld_spin": 0.01}], "angles_degrees": {"O–Hf–O": [115]}, "zero_point_energy_eV": 3.861, "atoms_Å": "Hf 0.000 0.000 0.000; C -1.820 -2.213 -2.650; C -2.320 -0.891 -2.109; O -1.413 -0.354 -1.131; H -1.724 -2.959 -1.846; H -2.536 -2.601 -3.389; H -0.846 -2.094 -3.149; H -2.415 -0.133 -2.901; H -3.295 -0.995 -1.610; C 1.925 -2.874 -1.802; C 2.382 -2.156 -0.550; O 1.445 -1.135 -0.167; H 0.960 -3.379 -1.640; H 2.667 -3.639 -2.077; H 1.829 -2.175 -2.647; H 2.471 -2.841 0.306; H 3.350 -1.655 -0.696"}}, {"species": "Hf(OEt)2⁻", "spin": "doublet", "⟨S²⟩_in_ωB97M-V": 0.76, "spins_relaxed": ["doublet", "quartet"], "starts_relaxed": {"by the learned potential": 60, "by DFT": 6}, "in_ωB97X-D3(BJ)": {"parts": [{"part": "Hf", "count": 1, "Hirshfeld_charge_e": -0.19, "Hirshfeld_spin": 0.99}, {"part": "OEt", "count": 2, "distances_Å": {"Hf–O": 1.982}, "Hirshfeld_charge_e": -0.41, "Hirshfeld_spin": 0.01}], "angles_degrees": {"O–Hf–O": [176]}, "zero_point_energy_eV": 3.775, "atoms_Å": "Hf 0.000 0.000 0.000; C -1.503 -1.444 -3.598; C -1.338 -2.119 -2.235; O -0.824 -1.259 -1.289; H -2.178 -0.577 -3.513; H -1.917 -2.146 -4.344; H -0.529 -1.076 -3.959; H -0.679 -3.007 -2.352; H -2.326 -2.511 -1.907; C 1.826 3.448 1.443; C 1.652 2.064 2.071; O 0.942 1.210 1.255; H 2.395 4.121 2.109; H 2.359 3.364 0.482; H 0.841 3.898 1.240; H 1.142 2.177 3.052; H 2.657 1.642 2.293"}}], "notes_on_the_results": {"doubts": ["In the reference determinant of CCSD(T), Hf(OEt)⁺ is a mixture of spins (⟨S²⟩ is 0.42, against 0.00 for a pure singlet), which makes CCSD(T) less sure.", "OEt keeps 1 imaginary mode, of up to 64i cm⁻¹, which pushing the atoms that way didn't remove."]}, "run_times": ["search over shapes, conformers and spins, with the learned potential OrbMol-v2, 2 runs (9 to 17 atoms): 27 to 66 s each on 4 vCPUs (AMD EPYC).", "ωB97X-D3(BJ) relaxations of a neutral species, with its vibrations, and its single points in four functionals and with spin–orbit coupling, and its ions at that structure, its Hartree–Fock orbitals and its dipole in small fields, in PySCF (17 atoms): 1,158 s on 8 vCPUs (AMD EPYC).", "CCSD(T) in a quadruple-zeta basis, in PySCF, 5 runs (17 atoms): 1,021 to 5,587 s each on 32 vCPUs (AMD EPYC).", "search over the ions' shapes, conformers and spins, with the learned potential OrbMol-v2, 3 runs (8 to 17 atoms): 47 to 155 s each on 4 vCPUs (AMD EPYC, Intel Xeon).", "ωB97X-D3(BJ) relaxations of a cation, with its vibrations, and its single points in four functionals and with spin–orbit coupling, in PySCF (17 atoms): 1,047 s on 8 vCPUs (AMD EPYC).", "ωB97X-D3(BJ) relaxations of an anion, with its vibrations, and its single points in four functionals and with spin–orbit coupling, in PySCF (17 atoms): 2,186 s on 8 vCPUs (AMD EPYC).", "ωB97X-D3(BJ) relaxations of a neutral species, with its vibrations, and its single points in four functionals and with spin–orbit coupling, and its ions at that structure, its Hartree–Fock orbitals and its dipole in small fields, in PySCF, 2 runs (8 to 9 atoms): 363 to 1,555 s each on 4 vCPUs (AMD EPYC).", "CCSD(T) in a quadruple-zeta basis, in PySCF, 3 runs (9 atoms): 745 to 1,015 s each on 8 vCPUs (AMD EPYC).", "ωB97X-D3(BJ) relaxations of a cation, with its vibrations, and its single points in four functionals and with spin–orbit coupling, in PySCF, 2 runs (8 to 9 atoms): 271 to 603 s each on 4 vCPUs (AMD EPYC).", "ωB97X-D3(BJ) relaxations of an anion, in PySCF (9 atoms): 1,423 s on 4 vCPUs (AMD EPYC).", "CCSD(T) in a quadruple-zeta basis, in PySCF, 3 runs (8 atoms): 28 to 244 s each on 4 vCPUs (AMD EPYC).", "ωB97X-D3(BJ) relaxations of an anion, with its vibrations, and its single points in four functionals and with spin–orbit coupling, in PySCF (8 atoms): 289 s on 4 vCPUs (AMD EPYC)."]}